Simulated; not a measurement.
{"formula": "Rh5Ga2As", "space_group": "Pbam", "property": "surface energy and work function", "of": {"face": "(0 1 0)", "termination": "half a plane of RhAs, with Rh at 1.05 Å beneath it as cut"}, "method": {"name": "r²SCAN on a slab", "program": "dft", "known_error": "In our r²SCAN tests, work functions were 0.2 eV too low on average and up to 0.7 (37 faces of 16 crystals), and five elements' mean surface energies within 21% of measurement; compounds' are untested."}, "notes": ["The surface stress is rough: in our test on one face of a metal, it went from 0.8 to 1.9 N/m with the mesh and the thickness.", "The cut leaves half of one plane on each side, and a face that ends in a whole plane can have very different values.", "The slab is bare and stoichiometric. A learned potential (PET-OMat) chose its cut and starting positions, from which r²SCAN relaxed it. A reconstruction may have been missed, and no other thickness was tried."], "values": {"surface_energy_J_per_m2": 1.86, "work_function_eV": 4.62, "tensile_surface_stress_averaged_over_directions_N_per_m": 2.6, "outer_atoms_move_out_from_slab_middle_A": {"Rh": -0.31, "As": -0.16}}, "structure": {"cell": {"a": 5.455, "b": 10.184, "c": 4.015}, "sites": [["Rh", "2a", 0, 0, 0], ["Rh", "4g", 0.1374, 0.2761, 0], ["Rh", "4h", 0.1673, 0.6033, 0.5], ["Ga", "4h", 0.1122, 0.8501, 0.5], ["As", "2c", 0, 0.5, 0]], "relaxed_in": "r²SCAN", "starting_structure": "a calculated one from the Materials Project", "slab": {"atoms": 64, "thickness_A": 20.4, "surface_cell": {"a": 5.46, "b": 8.03, "gamma": 90.0}}}, "ground_state": {"method": "r²SCAN", "program": "dft", "energy_above_hull_meV_per_atom": 12, "magnetic_order": "none"}, "notes_on_the_results": {"notes": ["The cut breaks 22.8 Rh–Rh (2.79 to 3.02 Å), 18.3 Rh–Ga (2.60 to 2.85 Å) and 13.7 Rh–As (2.40 to 2.44 Å) bonds per nm², for the two new faces together.", "Another cut of this face gives 1.9 J/m², as the mean of its two sides."]}, "run_times": {"this_property": ["The learned potential PET-OMat, first guess at the structure, which DFT may not use (16 atoms): 9 s on 4 vCPUs (AMD EPYC).", "The learned potential PET-OMat, screening and relaxations of candidate slabs, 3 runs (at most 112 atoms): from 45 s (1 face) to 3.1 min (14 faces) on 16 vCPUs (AMD EPYC), summing to 4.6 min.", "r²SCAN relaxation in a fixed cell, 4 runs (cell with vacuum): from 58 s (32 atoms, 63 k-points, 5 steps) to 3.7 min (80 atoms, 16 k-points, 6 steps) on 16 vCPUs (Intel Xeon), summing to 8.7 min.", "r²SCAN single point, 8 runs: from 35 s (16 atoms, 1,008 k-points) to 4.6 min (80 atoms, 36 k-points, cell with vacuum) on 16 vCPUs, summing to 14 min.", "Together these used 7.3 vCPU-hours.", "These runs were for 4 cuts of its faces together."]}}